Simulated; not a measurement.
{"formula": "Rb3Ce2NdSe6", "space_group": "C2/m", "property": "refractive index and optical absorption", "method": {"name": "r²SCAN+rVV10 by independent particles, moved to HSE06's gap, without excitons, local fields, phonons or spin–orbit coupling", "program": "our DFT code", "known_error": "We have no test on magnets or with 4f electrons held in the core, and in our tests on 54 other crystals with direct gaps over 1.2 eV, it missed the refractive index measured below the gap by 3% on average."}, "notes": ["Spin–orbit coupling, which is left out, splits a partly filled f shell, and may change the gap and this spectrum markedly.", "The onsets share the error of HSE06's gap. We have no test on such magnets, and in our tests on 44 magnetic insulators of 3d metals HSE06 missed the measured gap by 0.7 eV on average.", "Coordinates of k are in the reciprocal axes of the conventional cell.", "The remaining notes are on the crystal's structure and ground state.", "Nd is calculated as trivalent, with its 4f electrons held in the core, so their moment and levels are left out. Its PAW file is pslibrary's, regenerated with an added f projector that was set by agreement with VASP.", "r²SCAN leaves the 4f electron of trivalent Ce at the Fermi level, which can make an insulator a metal. A partly filled 4f shell has several states in r²SCAN, and a calculation can end in one that is up to 0.1 eV per atom above the lowest.", "r²SCAN+rVV10 can choose the wrong magnetic order, or give one to a crystal that really has none."], "caution": "Some of these results are doubtful; see the notes after them.", "structure": {"cell": {"a": 7.577, "b": 13.124, "c": 8.281, "beta": 107.76}, "sites": [["Rb", "2a", 0, 0, 0], ["Rb", "4g", 0, 0.3332, 0], ["Ce", "4h", 0, 0.1667, 0.5], ["Nd", "2d", 0, 0.5, 0.5], ["Se", "4i", 0.2359, 0, 0.7032], ["Se", "8j", 0.2336, 0.3341, 0.7032]], "relaxed_in": "r²SCAN+rVV10", "starting_structure": "a calculated one from the Alexandria database"}, "values": {"refractive_index_at_long_wavelengths": 2.06, "electronic_permittivity": 4.24, "refractive_index_at_589_nm": 2.12, "refractive_index_at_589_nm_by_polarisation": {"perpendicular to the ab plane": 2.05, "along a": 2.16, "along b": 2.16}, "birefringence_at_long_wavelengths": 0.095, "birefringence_at_589_nm": 0.111, "abbe_number": 23, "onset_of_direct_absorption_at_1_per_μm_eV": 3.22, "onset_above_band_gap_eV": 0.31, "onset_of_direct_absorption_at_10_per_μm_eV": 5.05, "direct_absorption_at_589_nm_per_μm": 0, "efficiency_of_an_ideal_solar_cell_0.5_μm_thick_by_direct_absorption_percent": 1.6}, "ground_state": {"method": "r²SCAN+rVV10", "program": "our DFT code", "energy_above_hull_meV_per_atom": 0, "magnetic_order_without_the_4f_moments_of_Nd": "antiferromagnetic", "kind_of_order_is_decided_in_this_method": false}, "notes_on_the_results": {"notes": ["Every transition is moved up by 2.18 eV, which makes the least direct gap 3.17 eV, as in HSE06. The band gap in HSE06 is 2.91 eV, and without phonons nothing is absorbed between the two.", "The transition across r²SCAN+rVV10's least direct gap, at the zone-boundary point k = (0, 1, 0), is weak: its Kane energy 2|p|²/m is 0.01 eV, as a mean over polarisations. The first transition at that point whose mean Kane energy is 1 eV or more lies 1.91 eV higher.", "Some polarisation reaches 1 per μm at 3.21 eV, but from 4.03 to 4.86 eV none does, and only at 4.93 eV do they all. The first polarisation lies along a and the last perpendicular to the ab plane, 88° apart. In between, the strongest absorption falls back to 0.37 per μm, at 4.80 eV.", "Up to 10 eV, the mean ε₂, smoothed by 0.1 eV, has peaks of 6.4 at 5.8 eV and 8.0 at 8.5 eV.", "Sunlight (AM1.5G) offers 2.4 mA/cm² above the band gap of 2.91 eV, of which a film 500 nm thick on a mirror, with no reflection at its front, absorbs 0.7 by direct transitions. With only the radiative loss of a perfect absorber with that gap, a film's efficiency would be 1.6%. That is as uncertain as the absorption near the edge.", "The shift exceeds the gap that it corrects, so the strength of the absorption near the edge is uncertain. Where that absorption is strong, the index is uncertain too, even at long wavelengths. In a magnet one shift for all transitions is crude, and those within an ion's own shell, which colour many such crystals, are missing. The 4f electrons of Nd are held in the core, so every transition from or to them is missing, and the real crystal can absorb light below these onsets. r²SCAN+rVV10 misplaces the f levels of Ce, so the transitions from or to them are unreliable.", "A weaker band lies below the main absorption, and the onset at 1 per μm may be either's.", "The remaining notes are on the crystal's structure and ground state.", "The magnetic order is undecided, since the lowest states are too close to rank with confidence.", "The gap depends on the order: in r²SCAN+rVV10 and on the same k-points, another state, with a net moment of 2.0 μB per formula unit, has a gap that is 0.09 eV narrower.", "Beside the open 4f shell of trivalent Ce, the gap in r²SCAN+rVV10 usually opens at the 4f levels, and one of this size was typically a third of HSE06's in our tests."]}, "run_times": {"this_property": ["Our DFT code, HSE06 single point with band energies, with its SCF unconverged, 2 runs (12 atoms, 3×3×3 k-mesh, bands at 6 k-points, spin-polarised): 86 s each on 16 vCPUs.", "Our DFT code, PBEsol+U single point, 2 runs (12 atoms, 8 k-points, spin-polarised): 13 to 16 s each on 4 vCPUs (AMD EPYC).", "Our DFT code, PBEsol+U search for the lowest filling of the orbitals (12 atoms, 8 k-points, spin-polarised, light settings): 23 s on 4 vCPUs (AMD EPYC).", "Our DFT code, HSE06 single point with band energies (12 atoms, 3×3×3 k-mesh, bands at 6 k-points, spin-polarised): 11 min on 16 vCPUs (Intel Xeon).", "Our DFT code, r²SCAN+rVV10 single point with independent-particle optics, 2 runs (12 atoms, 100 k-points, spin-polarised): 2.4 min (1 k-point for the optics, 49 empty bands) and 21 min (97 empty bands, k·p interpolation between the k-points) on 16 vCPUs (Intel Xeon).", "Together these used 10 vCPU-hours."]}}